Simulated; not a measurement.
{"formula": "Mg3(BO3)(OH)3", "space_group": "P6_3/m", "property": "Seebeck coefficient against doping and temperature", "of": {"carriers": "electrons"}, "method": {"name": "Boltzmann equation at a constant relaxation time, on HSE06's bands with spin–orbit coupling, as our own script fitted them to its levels and r²SCAN's", "program": "The DFT code and BoltzTraP2 26.3.1", "known_error": "In our only tests with gaps over 1 eV in r²SCAN, on three oxides and TiCoSb, whose gaps reach 2.2 eV, it fell short of all 14 measured coefficients, typically by a third."}, "notes": ["BoltzTraP2 interpolated the bands from 67 k-points that symmetry leaves distinct, and misses further points near the edges by about 1 meV.", "Each mass is that of one parabolic band with as many electrons and the same conductivity or Seebeck coefficient.", "The values without an axis are for grains of all orientations side by side.", "While one sign of carrier conducts, the coefficient depends on how the relaxation time changes with energy, and not on its length. The second set of values has scattering in proportion to the density of states, which in doped crystals missed measurements by more, nearly always falling short, and sometimes had the wrong sign.", "The highest power factor is sought among the dopings of 10¹⁷ to 10²¹ per cm³ that give the coefficient the carriers' own sign, and leave the Fermi level within 0.5 eV of the gap.", "Doping only moves the Fermi level in the static crystal's bands, which is crude at 10²¹ per cm³. Phonon drag and polarons are left out, and whether the crystal can be so doped or so heated isn't calculated.", "The remaining notes are on the crystal's structure and ground state.", "The gap in r²SCAN is typically 20 to 30% too narrow, by our tests."], "structure": {"cell": {"a": 9.013, "c": 3.15}, "sites": [["Mg", "6h", 0.3767, 0.0336, 0.25], ["H", "6h", 0.1712, 0.1667, 0.25], ["B", "2c", "1/3", "2/3", 0.25], ["O", "6h", 0.1572, 0.6013, 0.25], ["O", "6h", 0.292, 0.2064, 0.25]], "relaxed_in": "r²SCAN", "starting_structure": "a calculated one from the Materials Project"}, "values": {"net_doping_per_cm3": [1e+18, 1e+19, 1e+20, 1e+21], "seebeck_coefficient_microvolt_per_K": {"300 K": [-459, -265, -101, -20], "600 K": [-552, -355, -171, -43], "900 K": [-606, -409, -218, -64]}, "seebeck_coefficient_with_scattering_by_density_of_states_microvolt_per_K": {"300 K": [-404, -213, -60, 16], "600 K": [-491, -295, -113, -8], "900 K": [-544, -346, -156, -35]}, "seebeck_coefficient_by_axis_microvolt_per_K": {"a": {"300 K": [-457, -262, -97, 18], "600 K": [-542, -345, -157, 14], "900 K": [-584, -386, -191, 4]}, "c": {"300 K": [-463, -269, -107, -45], "600 K": [-566, -370, -189, -75], "900 K": [-633, -436, -247, -98]}}, "conductivity_over_relaxation_time_1e18_per_ohm_m_s": {"300 K": [0.035, 0.34, 3.1, 16], "600 K": [0.03, 0.3, 2.8, 15], "900 K": [0.025, 0.25, 2.4, 14]}, "conductivity_over_relaxation_time_by_axis_1e18_per_ohm_m_s": {"a": {"300 K": [0.032, 0.31, 2.8, 9.7], "600 K": [0.027, 0.26, 2.4, 8.4], "900 K": [0.021, 0.21, 1.9, 7.2]}, "c": {"300 K": [0.04, 0.4, 3.8, 30], "600 K": [0.037, 0.37, 3.6, 29], "900 K": [0.035, 0.35, 3.4, 28]}}, "fermi_level_above_the_conduction_band_bottom_eV": {"300 K": [-0.07, -0.01, 0.09, 0.33], "600 K": [-0.21, -0.08, 0.06, 0.32], "900 K": [-0.37, -0.19, 0.01, 0.3]}, "conductivity_mass_in_electron_masses": {"300 K": [0.82, 0.82, 0.9, 1.7], "600 K": [0.93, 0.94, 1.0, 1.8], "900 K": [1.1, 1.1, 1.2, 2.0]}, "seebeck_mass_in_electron_masses": {"300 K": [0.77, 0.77, 0.79, 0.67], "600 K": [0.79, 0.79, 0.8, 0.71], "900 K": [0.8, 0.8, 0.8, 0.72]}, "highest_power_factor_over_relaxation_time_1e10_W_per_m_K2_s": {"300 K": 3.4, "600 K": 8.2, "900 K": 12}, "doping_at_that_power_factor_per_cm3": {"300 K": 5e+19, "600 K": 1e+20, "900 K": 2e+20}, "seebeck_coefficient_at_that_power_factor_microvolt_per_K": {"300 K": -138, "600 K": -155, "900 K": -168}, "gap_of_these_bands_eV": 5.3}, "ground_state": {"method": "r²SCAN", "program": "dft", "energy_above_hull_meV_per_atom": 11, "magnetic_order": "none"}, "notes_on_the_results": {"notes": ["The bands are r²SCAN's, corrected by a fit to HSE06's own levels at 38 k-points. Near the edges the fit misses a point that is left out of it by about 3 meV, on average.", "The bands have a gap of 5.30 eV, against a gap of 4.11 eV in r²SCAN with spin–orbit coupling.", "Within 0.3 eV of their bottom, the conduction bands have minima at Γ (one valley)."]}, "run_times": {"this_property": ["r²SCAN+SOC single point with band energies, 4 runs (26 atoms, 63 k-points): from 11 s (bands at 8 k-points) to 23 s (bands at 28 k-points) on 16 vCPUs (Intel Xeon), summing to 75 s.", "Gaussian-process model of a hybrid's correction to the bands, 3 runs: 1 to 2 s each on 4 vCPUs (AMD EPYC), summing to 4 s.", "HSE06+SOC single point with band energies, 3 runs (26 atoms, 24 k-points, light settings): from 3.3 min (bands at 9 k-points) to 4.5 min (bands at 12 k-points) on 16 vCPUs (Intel Xeon), summing to 12 min.", "BoltzTraP2, band interpolation and Boltzmann transport (26 atoms, 15 bands, 67 irreducible k-points): 4 s on 4 vCPUs (AMD EPYC).", "BoltzTraP2, band interpolation and search for valleys (26 atoms, 15 bands, 67 irreducible k-points): 2 s on 4 vCPUs (AMD EPYC).", "Together these used 3.6 vCPU-hours."]}}